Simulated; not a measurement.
{"material": "amorphous Ge₂₈Se₃₉S₃₃", "family": "selector and phase-change alloys", "design": {"base": "Ge", "second": "Se", "second_percent": 39, "third": "S", "third_percent": 33, "fourth": null, "fourth_percent": 0}, "nominal_atomic_percent": {"Ge": 28.0, "S": 33.0, "Se": 39.0}, "method": "One cell of this glass, which learned potentials quenched from the melt and DFT then relaxed. One cell's values scatter about the glass's. The melts were cooled under a load, which was chosen to bring six trial glasses near their measured densities. So fast a quench leaves more disorder than a real glass has, and the composition may really crystallise or unmix. VASP then calculated the cells in r²SCAN+rVV10 at one k-point, without spin. A cell counts as relaxed if no force is over 0.15 eV/Å. A learned potential proposes how the ions follow a strain or a field, and directions in which it slides are pinned. That can leave one cell's modulus a fifth too high. The moduli are Voigt's averages, an upper bound. Neighbours are counted within 0.4 Å of the sum of their covalent radii but not across four-membered rings, and their means are over the atoms. The mean bond length averages each kind of bond's median. The formation energy is from the elements' crystals and molecules, whose runs had their own cutoff and k-meshes, with no correction. The electrons' responses are plain r²SCAN's. The spectrum is of independent electrons on a finer mesh, with the empty bands raised by HSE06's shift. Tauc's line is fitted where α is 100,000 to 400,000 per cm. The index is at 1550 nm, from that spectrum alone. The index leaves out the defects' absorption, below the Tauc gap or under 0.25 eV in r²SCAN. A nearly gapless cell's index can be a fifth from the others'.", "check_against_measurements": {"summary": "Against measurements on chalcogenide films and glasses, this method's mean error, and its root-mean-square error in a change, were: density 3% low and 4% (32 cases, and 1 with no value); Young's modulus 14% low and 20% (32 cases); index 7% high and 11% (18 cases); dielectric constant κ 4% high and 24% (8 cases, and 2 with no value); Tauc gap 22% low and 29% (27 cases). Over amorphous materials of all sorts, they were 1% high and 2% for 50 bond lengths, and 1% high and 13% for 53 coordination numbers. Between like materials the Tauc gap did no better than predicting no change. There were too few cases to judge dielectric constant κ. No formation energy or thermal conductivity was compared.", "properties": {"density": {"bar": "met", "least_change_taken_as_resolved": "10%"}, "Young's modulus": {"bar": "missed, with an error in a change of 20%, against a bar of 13% and 44% for predicting no change", "least_change_taken_as_resolved": "22%"}, "refractive index": {"bar": "missed, with an error in a change of 11%, against a bar of 3.5% and 22% for predicting no change", "least_change_taken_as_resolved": "13%"}, "mean bond length": {"bar": "missed, with an error in a change of 2.7% among films, against a bar of 2% and 22% for predicting no change", "least_change_taken_as_resolved": "4%"}, "mean coordination number": {"bar": "missed, with an error in a change of 13% (15% among films), against a bar of 10% and 69% for predicting no change", "least_change_taken_as_resolved": "17%"}}, "failed": {"Tauc gap, between like materials": "an error in a change of 29%, against a bar of 9% and 24% for predicting no change"}}, "atoms_in_the_cell": {"Ge": 28, "S": 33, "Se": 39}, "density_g_per_cm3": 3.52, "youngs_modulus_gpa": 16.027, "mean_coordination": 2.56, "mean_bond_length_angstrom": 2.303, "formation_energy_ev_per_atom": -0.196, "static_dielectric_constant": 6.938, "refractive_index": 2.283, "tauc_gap_ev": 2.048, "bulk_modulus_gpa": 10.961, "shear_modulus_gpa": 6.378, "electronic_dielectric_constant": 5.222, "hse06_gap_between_levels_at_gamma_ev": 1.973, "failures": [], "structure_from_the_learned_potential": {"cubic_cell_side_angstrom": 14.243, "positions_angstrom": {"Ge": [[7.101, 1.118, 9.277], [13.184, 11.398, 1.856], [8.283, 11.509, 13.033], [8.524, 10.21, 4.662], [3.226, 7.336, 12.47], [6.047, 13.567, 11.29], [11.091, 3.282, 11.569], [5.868, 13.66, 0.511], [8.01, 9.995, 7.937], [13.426, 6.868, 8.192], [2.612, 7.139, 8.852], [0.648, 5.359, 0.345], [7.01, 10.391, 1.697], [12.617, 7.804, 2.015], [3.278, 13.718, 5.493], [1.638, 11.733, 3.285], [8.602, 4.046, 10.057], [0.264, 13.026, 11.139], [1.804, 10.429, 11.007], [0.164, 0.77, 6.503], [12.805, 4.102, 5.876], [8.068, 1.703, 5.932], [13.969, 1.891, 12.918], [3.962, 5.146, 0.843], [6.486, 2.905, 1.26], [13.713, 7.102, 4.819], [12.495, 13.663, 3.925], [10.17, 5.095, 3.764]], "S": [[2.128, 5.794, 1.938], [11.242, 7.15, 11.007], [2.364, 1.133, 6.671], [9.311, 7.551, 10.488], [11.525, 3.388, 4.153], [10.288, 2.645, 9.589], [0.257, 8.296, 3.104], [7.952, 0.493, 11.225], [9.674, 8.623, 7.173], [6.613, 3.284, 9.396], [8.112, 9.592, 14.174], [12.935, 4.567, 11.352], [13.613, 11.592, 4.169], [12.652, 8.168, 9.881], [0.327, 5.081, 4.871], [14.036, 10.956, 11.864], [13.969, 8.381, 6.576], [8.478, 0.409, 7.676], [0.727, 14.163, 13.022], [4.778, 6.924, 14.002], [0.977, 5.615, 8.629], [6.22, 8.642, 2.829], [8.468, 11.564, 2.926], [5.472, 13.984, 5.568], [1.067, 11.201, 1.196], [13.934, 1.027, 4.314], [5.228, 14.154, 9.297], [2.573, 13.707, 3.334], [10.5, 10.724, 10.311], [5.679, 0.977, 2.096], [9.025, 3.601, 6.631], [6.977, 10.81, 6.119], [3.827, 7.389, 6.949]], "Se": [[5.742, 1.977, 5.528], [10.449, 11.93, 12.129], [8.328, 5.194, 5.304], [12.838, 13.905, 9.619], [10.555, 10.176, 5.869], [3.351, 9.71, 12.603], [5.022, 11.597, 1.329], [6.316, 8.903, 9.189], [2.351, 12.571, 10.125], [0.974, 6.6, 12.608], [12.593, 5.802, 0.815], [11.637, 5.576, 7.317], [12.146, 13.508, 1.578], [8.194, 13.484, 0.131], [4.152, 6.42, 10.493], [2.725, 11.613, 6.49], [11.703, 9.757, 1.037], [10.628, 13.488, 5.377], [11.636, 1.467, 12.968], [9.349, 5.115, 1.535], [4.464, 14.167, 12.926], [8.154, 8.026, 3.709], [9.228, 11.836, 8.865], [9.156, 4.405, 12.351], [6.05, 3.353, 13.228], [8.836, 2.817, 1.647], [5.884, 7.099, 7.687], [13.619, 12.992, 7.585], [11.33, 7.267, 4.067], [3.717, 3.273, 13.652], [13.293, 2.538, 7.566], [9.018, 0.465, 4.12], [0.226, 3.029, 10.932], [5.491, 4.627, 2.559], [8.69, 6.122, 8.911], [2.899, 10.235, 4.587], [0.64, 2.966, 0.593], [1.558, 9.272, 8.974], [6.501, 11.256, 11.52]]}}, "structure_relaxed_by_dft": {"cubic_cell_side_angstrom": 14.279, "positions_angstrom": {"Ge": [[7.1, 1.17, 9.347], [12.656, 10.942, 2.237], [8.265, 11.514, 13.081], [8.669, 10.248, 4.659], [3.176, 7.338, 12.53], [6.056, 13.63, 11.367], [11.146, 3.274, 11.643], [5.915, 13.699, 0.586], [8.045, 10.116, 7.897], [13.537, 6.927, 8.062], [2.658, 7.185, 8.856], [0.712, 5.187, 0.384], [7.05, 10.456, 1.753], [12.678, 7.683, 1.668], [3.248, 13.795, 5.418], [1.309, 11.892, 3.404], [8.653, 4.061, 10.143], [0.245, 13.051, 11.108], [1.78, 10.443, 10.981], [0.105, 0.811, 6.453], [12.816, 4.109, 5.879], [8.071, 1.727, 5.931], [14.032, 1.824, 12.969], [4.033, 5.128, 0.832], [6.59, 2.907, 1.301], [13.701, 7.106, 4.651], [12.521, 13.722, 3.949], [10.185, 5.169, 3.811]], "S": [[2.192, 5.675, 1.969], [11.432, 7.208, 10.891], [2.317, 1.102, 6.704], [9.473, 7.549, 10.468], [11.461, 3.398, 4.214], [10.292, 2.598, 9.679], [0.199, 8.258, 2.922], [7.972, 0.51, 11.29], [9.697, 8.701, 7.221], [6.635, 3.351, 9.492], [8.007, 9.597, 14.204], [12.99, 4.539, 11.325], [13.789, 12.029, 4.818], [12.753, 8.275, 9.709], [0.267, 5.064, 4.803], [14.008, 10.951, 11.724], [14.087, 8.38, 6.42], [8.455, 0.463, 7.73], [0.631, 14.076, 13.072], [4.779, 6.949, 14.026], [1.017, 5.658, 8.629], [6.247, 8.749, 2.956], [8.696, 11.526, 2.851], [5.449, 14.111, 5.613], [0.624, 11.275, 1.435], [13.858, 1.207, 4.306], [5.209, 14.255, 9.393], [2.508, 13.791, 3.313], [10.411, 10.725, 10.342], [5.782, 0.991, 2.171], [9.009, 3.63, 6.663], [7.056, 10.904, 6.049], [3.887, 7.423, 6.951]], "Se": [[5.754, 2.059, 5.533], [10.434, 11.908, 12.17], [8.328, 5.248, 5.341], [12.9, 14.047, 9.66], [10.685, 10.172, 5.892], [3.214, 9.705, 12.688], [5.066, 11.714, 1.56], [6.378, 8.986, 9.179], [2.367, 12.598, 10.146], [0.96, 6.503, 12.711], [12.72, 5.437, 0.951], [11.694, 5.651, 7.299], [11.962, 13.419, 1.73], [8.222, 13.505, 0.126], [4.169, 6.498, 10.538], [2.954, 11.659, 6.427], [12.003, 9.329, 0.249], [10.673, 13.64, 5.493], [11.676, 1.59, 13.199], [9.394, 5.163, 1.568], [4.479, 14.169, 13.037], [8.172, 8.057, 3.77], [9.241, 11.941, 8.877], [9.245, 4.473, 12.41], [6.17, 3.303, 13.288], [8.951, 2.861, 1.673], [5.931, 7.156, 7.711], [13.526, 13.103, 7.568], [11.363, 7.33, 3.884], [3.83, 3.226, 13.702], [13.358, 2.609, 7.605], [8.975, 0.381, 4.19], [0.201, 2.958, 10.949], [5.589, 4.663, 2.551], [8.772, 6.113, 8.946], [2.739, 10.337, 4.496], [0.861, 2.805, 0.553], [1.709, 9.355, 8.892], [6.491, 11.304, 11.542]]}}, "run_times": ["melt and quench on a learned NEP in LAMMPS, and an anneal on PET-MAD-S 1.6, 6 runs (100 atoms): 745 to 1,167 s each on 4 vCPUs (AMD EPYC, Intel Xeon).", "r²SCAN+rVV10 relaxation in VASP, 6 runs (100 atoms): 338 to 1,662 s each on 16 vCPUs (AMD EPYC, Intel Xeon).", "r²SCAN response to a field in VASP, 4 runs (100 atoms): 1,406 to 2,686 s each on 16 vCPUs (AMD EPYC).", "r²SCAN+rVV10 force constants in VASP, 4 runs (100 atoms): 485 to 995 s each on 16 vCPUs (AMD EPYC).", "r²SCAN+rVV10 elastic constants in VASP, 5 runs (100 atoms): 706 to 1,433 s each on 16 vCPUs (AMD EPYC, Intel Xeon).", "HSE06 levels in VASP, 4 runs (100 atoms): 154 to 248 s each on 16 vCPUs (AMD EPYC, Intel Xeon).", "r²SCAN optical spectrum in VASP, 4 runs (100 atoms): 420 to 1,637 s each on 16 vCPUs (AMD EPYC, Intel Xeon).", "r²SCAN+rVV10 elastic constants in VASP, with no result: 1,865 s on 16 vCPUs (Intel Xeon)."]}